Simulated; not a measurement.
{"formula": "Mn3CoIr12", "space_group": "P4/mmm", "property": "magnetocrystalline anisotropy and orbital moments", "method": {"name": "r²SCAN with spin–orbit coupling, in the projected form, by second variation, summed by tetrahedra", "program": "dft", "known_error": "On 20 ferromagnetic metals in our tests, given their measured structures and orders, it had the measured easy direction for 16 and the anisotropy constant within a factor of two for 10, but another order can reverse its sign. r²SCAN has no unique form for spins that can tilt. On 60 random magnets with small cells, in the DFT code but with smearing, older PAW data and coarser k-meshes, the spin–orbit part in its multicollinear form, which we trust less, differed from the projected form's by a median of 21%, and had the other sign for 6. In the projected form, second variation came within 10% of self-consistent runs for 56 of the 58 of those that had both."}, "notes": ["With so heavy an element, second variation can be a third off a self-consistent result.", "The anisotropy is for 0 K, and includes the dipolar energy. We haven't tested the orbital moments against measurements.", "The remaining notes are on the crystal's structure and ground state.", "r²SCAN puts the magnetic metals Cr, Fe and Co too low in energy beside many of their compounds, so one that has been made can seem unstable, most of all where that element is among its competing phases.", "r²SCAN can give a metal moments that are too large, or that the real one lacks, and can choose the wrong order."], "structure": {"cell": {"a": 3.808, "c": 15.265}, "sites": [["Mn", "1a", 0, 0, 0], ["Mn", "2g", 0, 0, 0.2522], ["Co", "1b", 0, 0, 0.5], ["Ir", "1c", 0.5, 0.5, 0], ["Ir", "1d", 0.5, 0.5, 0.5], ["Ir", "2h", 0.5, 0.5, 0.2509], ["Ir", "4i", 0, 0.5, 0.1257], ["Ir", "4i", 0, 0.5, 0.377]], "relaxed_in": "r²SCAN", "starting_structure": "a calculated one from the Alexandria database"}, "values": {"anisotropy_constant_MJ_per_m3": -4.16, "anisotropy_energy_meV_per_magnetic_atom": -1.4, "easy_plane_at_right_angles_to": "c", "direction_is_clear_of_the_k_point_error": true, "orbital_moments_μB": {"spins along c": {"Mn1": 0.074, "Mn2": 0.074, "Co": 0.061, "Ir1": 0.047, "Ir2": 0.053, "Ir3": 0.065, "Ir4": 0.008, "Ir5": 0.069}, "spins along [110]": {"Mn1": 0.076, "Mn2": 0.08, "Co": 0.049, "Ir1": 0.036, "Ir2": 0.042, "Ir3": 0.055, "Ir4": 0.009, "Ir5": 0.073}}}, "ground_state": {"method": "r²SCAN", "program": "dft", "energy_above_hull_meV_per_atom": 30, "magnetic_order": "ferrimagnetic"}, "notes_on_the_results": {"notes": ["In the calculated order, spins are opposed in all of the Co–Mn2 pairs at 3.78 Å and in none of the Co–Co pairs at 3.81 Å. An element's sites are numbered as they come in the structure. The real crystal's pattern can be another.", "Spin–orbit coupling is added to the collinear state by second variation. In r²SCAN the spin moments within atomic spheres are Mn1 3.42, Mn2 −3.42, Co 1.99, Ir2 0.37, Ir3 0.10, Ir5 0.29 μB. The magnetic atoms are taken to be those of Mn1, Mn2 and Co.", "The spins lie in the plane at right angles to c. Along c they cost 1.44 meV per magnetic atom more, so K = −4.16 MJ/m³, to within about 0.31 from the k-points and how they are summed. Within the plane, [110] is easier than a by 0.21 meV per magnetic atom.", "In meV per magnetic atom, the energy along [110] less that along c is made of −1.59 from spin–orbit coupling in second variation with smearing, +0.21 from removing the smearing and −0.06 from the dipolar fields between the atoms (without a sample's shape). Half the change in each element's spin–orbit energy is Mn −0.05, Co +0.20, Ir −1.78. That splits what two elements cause together equally between them, and would add up to the first part if second order were exact.", "Orbital moments are means over a site's atoms, projected on orthogonalised (Löwdin) atomic orbitals, in second variation, and positive where parallel to the atom's spin.", "The dipolar part is summed over the spin density of the run without spin–orbit coupling. It leaves out each atom's field on itself, taking an atom to be all the points that lie nearest to it.", "In its projected form, r²SCAN sees the spin density only along the direction that is being tested, so a tilt of the spins away from that direction has no exchange field.", "The finest k-mesh has 5,400 points. The directions' energies are summed on it by tetrahedra, which have no smearing but converge more slowly with the k-mesh. The density, the spin and orbital moments and the elements' shares have a Gaussian smearing of 0.1 eV. The PAW data and the cutoff, of 627 eV, are the defaults of the DFT code."]}, "run_times": {"this_property": ["r²SCAN single point (16 atoms, 200 k-points, spin-polarised): 41 s on 8 vCPUs (Intel Xeon).", "NumPy and SciPy, dipolar sum over the spin density: 10 s on 8 vCPUs (Intel Xeon).", "r²SCAN single point with force-theorem magnetic anisotropy, continued from the converged state, 2 runs (16 atoms, 200 k-points, spin-polarised): 6.3 min (1,600-point k-mesh for the non-self-consistent bands) and 15 min (5,400-point k-mesh for the non-self-consistent bands) on 8 vCPUs (Intel Xeon).", "Together these used 2.9 vCPU-hours."]}}